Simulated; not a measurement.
{"material": "amorphous Si₀.₉Hf₀.₁O₁.₂₂N₀.₅₂ on GaN", "family": "amorphous insulators on GaN and silicon carbide", "design": {"channel": "GaN", "host": "Si", "guest": "Hf", "share": 0.1, "nitrogen": 0.3}, "what": "one periodic stack of amorphous Si₀.₉Hf₀.₁O₁.₂₂N₀.₅₂ and GaN(0001), with two interfaces", "formula": "Ga120Hf5H18N146O62Si41", "method": "Quenched from the melt with the learned potential PET-MAD, and partly relaxed in r²SCAN with the channel's inner planes held. The barriers use this stack's line-up, HSE06 edges for the channel, and dielectric-dependent PBE0 edges for the vibrating glass. The channel is two mirrored halves, whose backs are capped with hydrogen and face each other across a gap.", "check_against_measurements": {"summary": "Barriers for holes were compared with 18 photoemission values from three groups, mostly of simple oxides on GaN. A change of insulator within one group's values was 0.63 eV off, against 1.03 eV for predicting no change, but among the metal oxides alone it was hardly better than predicting no change. Barriers for electrons failed the same check (1.6 eV off, no better than no change), and oxynitrides, the interface's own dipole and the other properties are unchecked.", "properties": {"barrier for holes": {"bar": "missed, with an error in a change of 0.63 eV, where 0.5 was allowed and predicting no change gives 1.03", "least_change_taken_as_resolved": "0.65 eV"}}, "failed": {"barrier for electrons": "an error in a change of 1.63 eV, against a bar of 0.50 and 1.60 for predicting no change"}}, "known_limit": "Against 12 measured cases on GaN and SiC, ten of this method's conduction edges were within about 0.8 eV, as often high as low. MgO's was about 3 eV too low, and that of an oxide of Al and Ti 1.5 eV too high. So a change in the barrier for electrons between insulators was no better than predicting none.", "caveats": ["By our own rule, a cell is partly crystallised if its cations' strongest Bragg peak is over half a perfect crystal's. Glassy ones have 0.15 to 0.4 of it, and some lie between.", "The hybrid's gaps of these glasses can miss those of real films by about 2 eV either way. Silica's is 9.9 eV against a measured 8.9 (Afanas'ev and Stesmans, 2000), and MgO's barriers on GaN are 2.3 eV for holes and 0.1 for electrons, against a measured 1.2 and 2.8 (Supardan and colleagues, 2019)."], "against_photoemission": "This very pair wasn't compared. In the check's SiO₂ on GaN, the barrier for holes is within 0.1 eV of the median of 2 series of measurements (whose values span 1.2 eV). Nitrogen moves the valence edge, and this design may miss by another amount.", "quench_ps": 13.8, "partly_crystallised": false, "strongest_bragg_peak_of_the_cations": 0.264, "barriers_ev": {"electrons": null, "holes": null}, "r2scan_gap_at_one_k_point_ev": 0.066, "largest_force_left_ev_angstrom": 0.06, "structure_from_learned_potential": {"lattice_angstrom": [[9.567, 5.524, 0.0], [-9.567, 5.524, 0.0], [0.0, 0.0, 48.324]], "sites_fractional": [["Ga", 0.0046, 0.5064, 0.5812], ["Ga", 0.1579, 0.8316, 0.5803], ["Ga", 0.0001, 0.9969, 0.5795], ["Ga", 0.1983, 0.3464, 0.5849], ["Ga", 0.3317, 0.6692, 0.5728], ["Ga", 0.3416, 0.172, 0.5809], ["Ga", 0.4889, 0.4891, 0.582], ["Ga", 0.6661, 0.8287, 0.574], ["Ga", 0.4924, 0.9959, 0.5815], ["Ga", 0.668, 0.3355, 0.58], ["Ga", 0.8301, 0.657, 0.5787], ["Ga", 0.8393, 0.1716, 0.5771], ["N", 0.1674, 0.6727, 0.5663], ["N", 0.3297, 0.9986, 0.5669], ["N", 0.1667, 0.1651, 0.5693], ["N", 0.3362, 0.5083, 0.5645], ["N", 0.5029, 0.8363, 0.5676], ["N", 0.5038, 0.3338, 0.566], ["N", 0.6602, 0.6583, 0.5689], ["N", 0.8338, 0.0002, 0.5687], ["N", 0.6657, 0.162, 0.5698], ["N", 0.8367, 0.4957, 0.566], ["N", 0.9932, 0.8308, 0.5663], ["N", 0.0119, 0.3369, 0.5708], ["Ga", 0.1648, 0.6675, 0.5255], ["Ga", 0.3321, 0.0003, 0.5267], ["Ga", 0.1679, 0.1676, 0.5275], ["Ga", 0.3333, 0.4988, 0.5252], ["Ga", 0.4999, 0.835, 0.5251], ["Ga", 0.5001, 0.333, 0.5264], ["Ga", 0.6651, 0.6625, 0.5263], ["Ga", 0.8353, 0.0012, 0.5254], ["Ga", 0.6654, 0.1667, 0.5268], ["Ga", 0.8337, 0.4988, 0.5262], ["Ga", 0.9998, 0.8332, 0.526], ["Ga", 0.0042, 0.336, 0.5276], ["N", 0.0, 0.5, 0.5136], ["N", 0.1667, 0.8333, 0.5136], ["N", 0.0, 0.0, 0.5136], ["N", 0.1667, 0.3333, 0.5136], ["N", 0.3333, 0.6667, 0.5136], ["N", 0.3333, 0.1667, 0.5136], ["N", 0.5, 0.5, 0.5136], ["N", 0.6667, 0.8333, 0.5136], ["N", 0.5, 0.0, 0.5136], ["N", 0.6667, 0.3333, 0.5136], ["N", 0.8333, 0.6667, 0.5136], ["N", 0.8333, 0.1667, 0.5136], ["Ga", 0.0, 0.5, 0.4731], ["Ga", 0.1667, 0.8333, 0.4731], ["Ga", 0.0, 0.0, 0.4731], ["Ga", 0.1667, 0.3333, 0.4731], ["Ga", 0.3333, 0.6667, 0.4731], ["Ga", 0.3333, 0.1667, 0.4731], ["Ga", 0.5, 0.5, 0.4731], ["Ga", 0.6667, 0.8333, 0.4731], ["Ga", 0.5, 0.0, 0.4731], ["Ga", 0.6667, 0.3333, 0.4731], ["Ga", 0.8333, 0.6667, 0.4731], ["Ga", 0.8333, 0.1667, 0.4731], ["N", 0.1667, 0.6667, 0.4599], ["N", 0.3333, 1.0, 0.4599], ["N", 0.1667, 0.1667, 0.4599], ["N", 0.3333, 0.5, 0.4599], ["N", 0.5, 0.8333, 0.4599], ["N", 0.5, 0.3333, 0.4599], ["N", 0.6667, 0.6667, 0.4599], ["N", 0.8333, 1.0, 0.4599], ["N", 0.6667, 0.1667, 0.4599], ["N", 0.8333, 0.5, 0.4599], ["N", 0.0, 0.8333, 0.4599], ["N", 1.0, 0.3333, 0.4599], ["Ga", 0.1667, 0.6667, 0.4194], ["Ga", 0.3333, 1.0, 0.4194], ["Ga", 0.1667, 0.1667, 0.4194], ["Ga", 0.3333, 0.5, 0.4194], ["Ga", 0.5, 0.8333, 0.4194], ["Ga", 0.5, 0.3333, 0.4194], ["Ga", 0.6667, 0.6667, 0.4194], ["Ga", 0.8333, 1.0, 0.4194], ["Ga", 0.6667, 0.1667, 0.4194], ["Ga", 0.8333, 0.5, 0.4194], ["Ga", 0.0, 0.8333, 0.4194], ["Ga", 1.0, 0.3333, 0.4194], ["N", 0.0, 0.5, 0.4061], ["N", 0.1667, 0.8333, 0.4061], ["N", 0.0, 0.0, 0.4061], ["N", 0.1667, 0.3333, 0.4061], ["N", 0.3333, 0.6667, 0.4061], ["N", 0.3333, 0.1667, 0.4061], ["N", 0.5, 0.5, 0.4061], ["N", 0.6667, 0.8333, 0.4061], ["N", 0.5, 0.0, 0.4061], ["N", 0.6667, 0.3333, 0.4061], ["N", 0.8333, 0.6667, 0.4061], ["N", 0.8333, 0.1667, 0.4061], ["Ga", 0.0, 0.5, 0.3656], ["Ga", 0.1667, 0.8333, 0.3656], ["Ga", 0.0, 0.0, 0.3656], ["Ga", 0.1667, 0.3333, 0.3656], ["Ga", 0.3333, 0.6667, 0.3656], ["Ga", 0.3333, 0.1667, 0.3656], ["Ga", 0.5, 0.5, 0.3656], ["Ga", 0.6667, 0.8333, 0.3656], ["Ga", 0.5, 0.0, 0.3656], ["Ga", 0.6667, 0.3333, 0.3656], ["Ga", 0.8333, 0.6667, 0.3656], ["Ga", 0.8333, 0.1667, 0.3656], ["N", 0.1667, 0.6667, 0.3524], ["N", 0.3333, 1.0, 0.3524], ["N", 0.1667, 0.1667, 0.3524], ["N", 0.3333, 0.5, 0.3524], ["N", 0.5, 0.8333, 0.3524], ["N", 0.5, 0.3333, 0.3524], ["N", 0.6667, 0.6667, 0.3524], ["N", 0.8333, 1.0, 0.3524], ["N", 0.6667, 0.1667, 0.3524], ["N", 0.8333, 0.5, 0.3524], ["N", 0.0, 0.8333, 0.3524], ["N", 1.0, 0.3333, 0.3524], ["H", 0.3333, 1.0, 0.3313], ["H", 0.1667, 0.1667, 0.3313], ["H", 0.3333, 0.5, 0.3313], ["H", 0.5, 0.8333, 0.3313], ["H", 0.6667, 0.6667, 0.3313], ["H", 0.6667, 0.1667, 0.3313], ["H", 0.8333, 0.5, 0.3313], ["H", 0.0, 0.8333, 0.3313], ["H", 1.0, 0.3333, 0.3313], ["Ga", 0.9977, 0.5018, 0.0017], ["Ga", 0.1718, 0.8358, 0.0044], ["Ga", 0.0072, 0.0069, 0.0022], ["Ga", 0.1702, 0.3368, 0.9996], ["Ga", 0.3272, 0.66, 0.9978], ["Ga", 0.3356, 0.1698, 0.001], ["Ga", 0.5047, 0.5009, 0.9979], ["Ga", 0.6697, 0.8377, 0.0014], ["Ga", 0.4978, 0.993, 0.9995], ["Ga", 0.6695, 0.3349, 0.0065], ["Ga", 0.8406, 0.677, 0.9972], ["Ga", 0.8489, 0.1682, 0.0003], ["N", 0.1661, 0.6658, 0.0139], ["N", 0.3406, 0.005, 0.0136], ["N", 0.1736, 0.1761, 0.0146], ["N", 0.3378, 0.5017, 0.0118], ["N", 0.4941, 0.8274, 0.0129], ["N", 0.504, 0.3365, 0.0142], ["N", 0.6696, 0.6682, 0.0113], ["N", 0.8383, 0.001, 0.015], ["N", 0.6716, 0.1644, 0.0094], ["N", 0.8326, 0.5062, 0.0137], ["N", 0.0052, 0.8374, 0.0144], ["N", 0.0072, 0.3419, 0.0143], ["Ga", 0.1673, 0.666, 0.0544], ["Ga", 0.3348, 0.0014, 0.0544], ["Ga", 0.1673, 0.1684, 0.0545], ["Ga", 0.3339, 0.5004, 0.0531], ["Ga", 0.4985, 0.8314, 0.0536], ["Ga", 0.499, 0.3344, 0.0546], ["Ga", 0.6672, 0.6663, 0.0528], ["Ga", 0.8342, 0.9998, 0.0546], ["Ga", 0.6674, 0.1646, 0.054], ["Ga", 0.8349, 0.5032, 0.0545], ["Ga", 0.9996, 0.8335, 0.0544], ["Ga", 0.0019, 0.3347, 0.0543], ["N", 0.0, 0.5, 0.067], ["N", 0.1667, 0.8333, 0.067], ["N", 0.0, 0.0, 0.067], ["N", 0.1667, 0.3333, 0.067], ["N", 0.3333, 0.6667, 0.067], ["N", 0.3333, 0.1667, 0.067], ["N", 0.5, 0.5, 0.067], ["N", 0.6667, 0.8333, 0.067], ["N", 0.5, 0.0, 0.067], ["N", 0.6667, 0.3333, 0.067], ["N", 0.8333, 0.6667, 0.067], ["N", 0.8333, 0.1667, 0.067], ["Ga", 0.0, 0.5, 0.1075], ["Ga", 0.1667, 0.8333, 0.1075], ["Ga", 0.0, 0.0, 0.1075], ["Ga", 0.1667, 0.3333, 0.1075], ["Ga", 0.3333, 0.6667, 0.1075], ["Ga", 0.3333, 0.1667, 0.1075], ["Ga", 0.5, 0.5, 0.1075], ["Ga", 0.6667, 0.8333, 0.1075], ["Ga", 0.5, 0.0, 0.1075], ["Ga", 0.6667, 0.3333, 0.1075], ["Ga", 0.8333, 0.6667, 0.1075], ["Ga", 0.8333, 0.1667, 0.1075], ["N", 0.1667, 0.6667, 0.1207], ["N", 0.3333, 1.0, 0.1207], ["N", 0.1667, 0.1667, 0.1207], ["N", 0.3333, 0.5, 0.1207], ["N", 0.5, 0.8333, 0.1207], ["N", 0.5, 0.3333, 0.1207], ["N", 0.6667, 0.6667, 0.1207], ["N", 0.8333, 1.0, 0.1207], ["N", 0.6667, 0.1667, 0.1207], ["N", 0.8333, 0.5, 0.1207], ["N", 0.0, 0.8333, 0.1207], ["N", 1.0, 0.3333, 0.1207], ["Ga", 0.1667, 0.6667, 0.1612], ["Ga", 0.3333, 1.0, 0.1612], ["Ga", 0.1667, 0.1667, 0.1612], ["Ga", 0.3333, 0.5, 0.1612], ["Ga", 0.5, 0.8333, 0.1612], ["Ga", 0.5, 0.3333, 0.1612], ["Ga", 0.6667, 0.6667, 0.1612], ["Ga", 0.8333, 1.0, 0.1612], ["Ga", 0.6667, 0.1667, 0.1612], ["Ga", 0.8333, 0.5, 0.1612], ["Ga", 0.0, 0.8333, 0.1612], ["Ga", 1.0, 0.3333, 0.1612], ["N", 0.0, 0.5, 0.1745], ["N", 0.1667, 0.8333, 0.1745], ["N", 0.0, 0.0, 0.1745], ["N", 0.1667, 0.3333, 0.1745], ["N", 0.3333, 0.6667, 0.1745], ["N", 0.3333, 0.1667, 0.1745], ["N", 0.5, 0.5, 0.1745], ["N", 0.6667, 0.8333, 0.1745], ["N", 0.5, 0.0, 0.1745], ["N", 0.6667, 0.3333, 0.1745], ["N", 0.8333, 0.6667, 0.1745], ["N", 0.8333, 0.1667, 0.1745], ["Ga", 0.0, 0.5, 0.215], ["Ga", 0.1667, 0.8333, 0.215], ["Ga", 0.0, 0.0, 0.215], ["Ga", 0.1667, 0.3333, 0.215], ["Ga", 0.3333, 0.6667, 0.215], ["Ga", 0.3333, 0.1667, 0.215], ["Ga", 0.5, 0.5, 0.215], ["Ga", 0.6667, 0.8333, 0.215], ["Ga", 0.5, 0.0, 0.215], ["Ga", 0.6667, 0.3333, 0.215], ["Ga", 0.8333, 0.6667, 0.215], ["Ga", 0.8333, 0.1667, 0.215], ["N", 0.1667, 0.6667, 0.2282], ["N", 0.3333, 1.0, 0.2282], ["N", 0.1667, 0.1667, 0.2282], ["N", 0.3333, 0.5, 0.2282], ["N", 0.5, 0.8333, 0.2282], ["N", 0.5, 0.3333, 0.2282], ["N", 0.6667, 0.6667, 0.2282], ["N", 0.8333, 1.0, 0.2282], ["N", 0.6667, 0.1667, 0.2282], ["N", 0.8333, 0.5, 0.2282], ["N", 0.0, 0.8333, 0.2282], ["N", 1.0, 0.3333, 0.2282], ["H", 0.3333, 1.0, 0.2493], ["H", 0.1667, 0.1667, 0.2493], ["H", 0.3333, 0.5, 0.2493], ["H", 0.5, 0.8333, 0.2493], ["H", 0.6667, 0.6667, 0.2493], ["H", 0.6667, 0.1667, 0.2493], ["H", 0.8333, 0.5, 0.2493], ["H", 0.0, 0.8333, 0.2493], ["H", 1.0, 0.3333, 0.2493], ["O", 0.7828, 0.1226, 0.6857], ["Si", 0.3249, 0.0107, 0.8083], ["Si", 0.1323, 0.8548, 0.7336], ["O", 0.9649, 0.1657, 0.726], ["N", 0.8992, 0.7347, 0.9605], ["O", 0.2397, 0.3122, 0.7196], ["O", 0.6357, 0.3633, 0.6705], ["O", 0.4454, 0.6895, 0.8077], ["O", 0.2984, 0.5137, 0.684], ["O", 0.965, 0.2611, 0.8073], ["O", 0.4948, 0.9353, 0.7381], ["N", 0.8934, 0.5674, 0.9134], ["O", 0.5148, 0.2454, 0.8717], ["O", 0.2805, 0.247, 0.8651], ["O", 0.9605, 0.468, 0.8684], ["N", 0.0745, 0.2559, 0.6769], ["Si", 0.3765, 0.3013, 0.7992], ["N", 0.0434, 0.859, 0.9189], ["O", 0.4604, 0.9309, 0.9585], ["Si", 0.1957, 0.5657, 0.6973], ["Si", 0.2326, 0.5, 0.9357], ["N", 0.3707, 0.1547, 0.6214], ["O", 0.9329, 0.8723, 0.8451], ["Hf", 0.279, 0.7074, 0.8122], ["O", 0.4262, 0.377, 0.7692], ["Si", 0.2961, 0.8004, 0.9462], ["Si", 0.7024, 0.3179, 0.6456], ["O", 0.6716, 0.3642, 0.6167], ["O", 0.7307, 0.0646, 0.84], ["O", 0.5871, 0.5733, 0.6832], ["O", 0.9029, 0.1305, 0.6319], ["Hf", 0.8711, 0.2614, 0.8403], ["O", 0.0835, 0.901, 0.7052], ["Si", 0.535, 0.4062, 0.6864], ["O", 0.8714, 0.2389, 0.8881], ["O", 0.954, 0.6719, 0.8172], ["Si", 0.8409, 0.6857, 0.7478], ["Si", 0.2506, 0.3479, 0.687], ["O", 0.323, 0.5501, 0.908], ["N", 0.1351, 0.8699, 0.6202], ["Si", 0.9293, 0.8423, 0.6922], ["O", 0.1562, 0.1857, 0.6318], ["O", 0.1902, 0.8517, 0.964], ["N", 0.2471, 0.3307, 0.8136], ["Si", 0.3637, 0.2, 0.8859], ["N", 0.0626, 0.0333, 0.9642], ["Si", 0.8416, 0.9717, 0.6454], ["N", 0.295, 0.7271, 0.7115], ["Si", 0.2544, 0.3603, 0.8489], ["O", 0.2768, 0.9953, 0.7445], ["O", 0.906, 0.9065, 0.6229], ["O", 0.7155, 0.0735, 0.9285], ["Si", 0.1259, 0.3605, 0.7973], ["N", 0.2704, 0.6399, 0.9589], ["O", 0.5041, 0.9542, 0.6825], ["O", 0.464, 0.0881, 0.8279], ["N", 0.3689, 0.317, 0.6698], ["Si", 0.0279, 0.4887, 0.6432], ["O", 0.5412, 0.3806, 0.7196], ["Hf", 0.7379, 0.5318, 0.8178], ["O", 0.2868, 0.7123, 0.852], ["N", 0.2141, 0.3372, 0.952], ["Si", 0.6007, 0.9237, 0.9425], ["O", 0.5339, 0.5964, 0.7363], ["Si", 0.1663, 0.8651, 0.8966], ["Si", 0.3731, 0.3229, 0.9469], ["O", 0.7624, 0.7207, 0.9077], ["O", 0.948, 0.2005, 0.968], ["O", 0.852, 0.6572, 0.6156], ["Si", 0.0317, 0.3877, 0.8858], ["O", 0.1877, 0.915, 0.8273], ["O", 0.6768, 0.9258, 0.6465], ["Si", 0.3503, 0.9032, 0.7541], ["O", 0.6374, 0.1485, 0.6457], ["O", 0.1051, 0.5722, 0.6711], ["N", 0.9016, 0.9721, 0.6785], ["N", 0.8002, 0.7415, 0.7164], ["Si", 0.9183, 0.5877, 0.8768], ["O", 0.3067, 0.133, 0.7942], ["Si", 0.1066, 0.3154, 0.7336], ["Si", 0.0505, 0.1686, 0.9499], ["Si", 0.0585, 0.2456, 0.6425], ["O", 0.5226, 0.9555, 0.8784], ["N", 0.0596, 0.7525, 0.8706], ["O", 0.4076, 0.9274, 0.6166], ["Si", 0.5094, 0.6513, 0.8337], ["O", 0.361, 0.1916, 0.9638], ["O", 0.7799, 0.9724, 0.8846], ["Si", 0.8374, 0.0996, 0.9065], ["N", 0.0031, 0.7763, 0.7561], ["Hf", 0.7624, 0.7505, 0.8667], ["O", 0.3866, 0.2873, 0.9147], ["O", 0.1288, 0.3222, 0.7656], ["Hf", 0.3946, 0.7432, 0.8876], ["N", 0.5236, 0.3587, 0.8189], ["O", 0.7258, 0.3224, 0.8329], ["O", 0.868, 0.3824, 0.6515], ["Si", 0.928, 0.127, 0.6939], ["O", 0.9866, 0.131, 0.9187], ["N", 0.3609, 0.3996, 0.611], ["Si", 0.331, 0.2744, 0.6347], ["O", 0.5226, 0.8011, 0.9216], ["N", 0.0657, 0.4433, 0.9198], ["O", 0.0447, 0.5794, 0.6164], ["Si", 0.8786, 0.7108, 0.9254], ["Si", 0.0576, 0.8867, 0.953], ["O", 0.1512, 0.5175, 0.8], ["O", 0.9346, 0.7617, 0.6641], ["Si", 0.3042, 0.9841, 0.6245], ["Si", 0.5521, 0.2487, 0.8387], ["O", 0.0974, 0.3958, 0.6304], ["Si", 0.9641, 0.7922, 0.6316], ["O", 0.099, 0.4488, 0.7206], ["N", 0.1024, 0.3469, 0.8602], ["N", 0.7149, 0.5503, 0.7656], ["Si", 0.6238, 0.6795, 0.7094], ["O", 0.3959, 0.5161, 0.8516], ["O", 0.5842, 0.7996, 0.7039], ["N", 0.3428, 0.8917, 0.7887], ["O", 0.6854, 0.9009, 0.9664], ["N", 0.2623, 0.7986, 0.9124], ["Si", 0.6469, 0.9491, 0.8635], ["Si", 0.9647, 0.4994, 0.9335], ["Si", 0.5546, 0.4692, 0.7488], ["O", 0.2713, 0.0306, 0.8892], ["N", 0.2256, 0.7586, 0.7341], ["O", 0.9378, 0.4786, 0.9651], ["O", 0.4938, 0.4693, 0.96], ["N", 0.7775, 0.5726, 0.8605], ["Si", 0.4709, 0.8502, 0.7091], ["Si", 0.6475, 0.0366, 0.6653], ["O", 0.6537, 0.6533, 0.8247], ["Si", 0.0321, 0.8053, 0.8381], ["N", 0.5813, 0.7734, 0.8594]]}, "structure_after_r2scan": {"lattice_angstrom": [[9.567, 5.524, 0.0], [-9.567, 5.524, 0.0], [0.0, 0.0, 48.324]], "sites_fractional": [["Ga", 0.0023, 0.5041, 0.5813], ["Ga", 0.1559, 0.8294, 0.5809], ["Ga", 0.9971, 0.9961, 0.5784], ["Ga", 0.1962, 0.3437, 0.5846], ["Ga", 0.3331, 0.6703, 0.5739], ["Ga", 0.3403, 0.1706, 0.5816], ["Ga", 0.4892, 0.49, 0.5824], ["Ga", 0.6572, 0.8229, 0.586], ["Ga", 0.4906, 0.9918, 0.5814], ["Ga", 0.6668, 0.3343, 0.5801], ["Ga", 0.8257, 0.6563, 0.5793], ["Ga", 0.8367, 0.1658, 0.5776], ["N", 0.1655, 0.6705, 0.5666], ["N", 0.3273, 0.9976, 0.5672], ["N", 0.1669, 0.1641, 0.5689], ["N", 0.334, 0.5074, 0.5647], ["N", 0.5005, 0.8359, 0.5667], ["N", 0.5017, 0.331, 0.5663], ["N", 0.6584, 0.6565, 0.5686], ["N", 0.8319, 0.9975, 0.5681], ["N", 0.6644, 0.1612, 0.5695], ["N", 0.8354, 0.495, 0.5662], ["N", 0.9928, 0.8295, 0.5665], ["N", 0.0094, 0.335, 0.5708], ["Ga", 0.1657, 0.6677, 0.5261], ["Ga", 0.3323, 0.0001, 0.5272], ["Ga", 0.1674, 0.167, 0.5277], ["Ga", 0.3337, 0.4997, 0.5256], ["Ga", 0.502, 0.8351, 0.5265], ["Ga", 0.5001, 0.3335, 0.5268], ["Ga", 0.6643, 0.6649, 0.528], ["Ga", 0.8323, 0.9982, 0.527], ["Ga", 0.6653, 0.166, 0.5273], ["Ga", 0.8334, 0.4994, 0.5266], ["Ga", 0.9992, 0.8326, 0.5264], ["Ga", 0.0033, 0.3349, 0.5281], ["N", 0.0, 0.5, 0.5136], ["N", 0.1667, 0.8333, 0.5136], ["N", 0.0, 0.0, 0.5136], ["N", 0.1667, 0.3333, 0.5136], ["N", 0.3333, 0.6667, 0.5136], ["N", 0.3333, 0.1667, 0.5136], ["N", 0.5, 0.5, 0.5136], ["N", 0.6667, 0.8333, 0.5136], ["N", 0.5, 0.0, 0.5136], ["N", 0.6667, 0.3333, 0.5136], ["N", 0.8333, 0.6667, 0.5136], ["N", 0.8333, 0.1667, 0.5136], ["Ga", 0.0, 0.5, 0.4731], ["Ga", 0.1667, 0.8333, 0.4731], ["Ga", 0.0, 0.0, 0.4731], ["Ga", 0.1667, 0.3333, 0.4731], ["Ga", 0.3333, 0.6667, 0.4731], ["Ga", 0.3333, 0.1667, 0.4731], ["Ga", 0.5, 0.5, 0.4731], ["Ga", 0.6667, 0.8333, 0.4731], ["Ga", 0.5, 0.0, 0.4731], ["Ga", 0.6667, 0.3333, 0.4731], ["Ga", 0.8333, 0.6667, 0.4731], ["Ga", 0.8333, 0.1667, 0.4731], ["N", 0.1667, 0.6667, 0.4599], ["N", 0.3333, 1.0, 0.4599], ["N", 0.1667, 0.1667, 0.4599], ["N", 0.3333, 0.5, 0.4599], ["N", 0.5, 0.8333, 0.4599], ["N", 0.5, 0.3333, 0.4599], ["N", 0.6667, 0.6667, 0.4599], ["N", 0.8333, 1.0, 0.4599], ["N", 0.6667, 0.1667, 0.4599], ["N", 0.8333, 0.5, 0.4599], ["N", 0.0, 0.8333, 0.4599], ["N", 1.0, 0.3333, 0.4599], ["Ga", 0.1667, 0.6667, 0.4194], ["Ga", 0.3333, 1.0, 0.4194], ["Ga", 0.1667, 0.1667, 0.4194], ["Ga", 0.3333, 0.5, 0.4194], ["Ga", 0.5, 0.8333, 0.4194], ["Ga", 0.5, 0.3333, 0.4194], ["Ga", 0.6667, 0.6667, 0.4194], ["Ga", 0.8333, 1.0, 0.4194], ["Ga", 0.6667, 0.1667, 0.4194], ["Ga", 0.8333, 0.5, 0.4194], ["Ga", 0.0, 0.8333, 0.4194], ["Ga", 1.0, 0.3333, 0.4194], ["N", 0.0, 0.5, 0.4061], ["N", 0.1667, 0.8333, 0.4061], ["N", 0.0, 0.0, 0.4061], ["N", 0.1667, 0.3333, 0.4061], ["N", 0.3333, 0.6667, 0.4061], ["N", 0.3333, 0.1667, 0.4061], ["N", 0.5, 0.5, 0.4061], ["N", 0.6667, 0.8333, 0.4061], ["N", 0.5, 0.0, 0.4061], ["N", 0.6667, 0.3333, 0.4061], ["N", 0.8333, 0.6667, 0.4061], ["N", 0.8333, 0.1667, 0.4061], ["Ga", 0.0, 0.5, 0.3656], ["Ga", 0.1667, 0.8333, 0.3656], ["Ga", 0.0, 0.0, 0.3656], ["Ga", 0.1667, 0.3333, 0.3656], ["Ga", 0.3333, 0.6667, 0.3656], ["Ga", 0.3333, 0.1667, 0.3656], ["Ga", 0.5, 0.5, 0.3656], ["Ga", 0.6667, 0.8333, 0.3656], ["Ga", 0.5, 0.0, 0.3656], ["Ga", 0.6667, 0.3333, 0.3656], ["Ga", 0.8333, 0.6667, 0.3656], ["Ga", 0.8333, 0.1667, 0.3656], ["N", 0.1667, 0.6667, 0.3524], ["N", 0.3333, 1.0, 0.3524], ["N", 0.1667, 0.1667, 0.3524], ["N", 0.3333, 0.5, 0.3524], ["N", 0.5, 0.8333, 0.3524], ["N", 0.5, 0.3333, 0.3524], ["N", 0.6667, 0.6667, 0.3524], ["N", 0.8333, 1.0, 0.3524], ["N", 0.6667, 0.1667, 0.3524], ["N", 0.8333, 0.5, 0.3524], ["N", 0.0, 0.8333, 0.3524], ["N", 1.0, 0.3333, 0.3524], ["H", 0.3333, 1.0, 0.3313], ["H", 0.1667, 0.1667, 0.3313], ["H", 0.3333, 0.5, 0.3313], ["H", 0.5, 0.8333, 0.3313], ["H", 0.6667, 0.6667, 0.3313], ["H", 0.6667, 0.1667, 0.3313], ["H", 0.8333, 0.5, 0.3313], ["H", 0.0, 0.8333, 0.3313], ["H", 1.0, 0.3333, 0.3313], ["Ga", 0.9952, 0.4998, 0.0011], ["Ga", 0.169, 0.8341, 0.0039], ["Ga", 0.0049, 0.005, 0.002], ["Ga", 0.1696, 0.3349, 0.9985], ["Ga", 0.3236, 0.6574, 0.9975], ["Ga", 0.3339, 0.1682, 0.001], ["Ga", 0.5016, 0.4984, 0.9975], ["Ga", 0.6664, 0.8353, 0.0014], ["Ga", 0.4946, 0.9902, 0.999], ["Ga", 0.6683, 0.3343, 0.0049], ["Ga", 0.8376, 0.6749, 0.9971], ["Ga", 0.8457, 0.1665, 0.0001], ["N", 0.1635, 0.6645, 0.0137], ["N", 0.3381, 0.0028, 0.0134], ["N", 0.1715, 0.1743, 0.0145], ["N", 0.3356, 0.5, 0.0117], ["N", 0.4912, 0.8255, 0.013], ["N", 0.5027, 0.335, 0.014], ["N", 0.6667, 0.6659, 0.0114], ["N", 0.8358, 0.9991, 0.0149], ["N", 0.6689, 0.1623, 0.0096], ["N", 0.831, 0.5051, 0.0138], ["N", 0.0031, 0.836, 0.0143], ["N", 0.006, 0.34, 0.0138], ["Ga", 0.1668, 0.6658, 0.0541], ["Ga", 0.3346, 0.0011, 0.0541], ["Ga", 0.1671, 0.1685, 0.0542], ["Ga", 0.3334, 0.4999, 0.0528], ["Ga", 0.498, 0.8313, 0.0534], ["Ga", 0.4993, 0.3343, 0.0543], ["Ga", 0.6667, 0.6658, 0.0527], ["Ga", 0.8338, 0.9997, 0.0544], ["Ga", 0.667, 0.1645, 0.0536], ["Ga", 0.8343, 0.5027, 0.0543], ["Ga", 0.9994, 0.8334, 0.0542], ["Ga", 0.0021, 0.3347, 0.0538], ["N", 0.0, 0.5, 0.067], ["N", 0.1667, 0.8333, 0.067], ["N", 0.0, 0.0, 0.067], ["N", 0.1667, 0.3333, 0.067], ["N", 0.3333, 0.6667, 0.067], ["N", 0.3333, 0.1667, 0.067], ["N", 0.5, 0.5, 0.067], ["N", 0.6667, 0.8333, 0.067], ["N", 0.5, 0.0, 0.067], ["N", 0.6667, 0.3333, 0.067], ["N", 0.8333, 0.6667, 0.067], ["N", 0.8333, 0.1667, 0.067], ["Ga", 0.0, 0.5, 0.1075], ["Ga", 0.1667, 0.8333, 0.1075], ["Ga", 0.0, 0.0, 0.1075], ["Ga", 0.1667, 0.3333, 0.1075], ["Ga", 0.3333, 0.6667, 0.1075], ["Ga", 0.3333, 0.1667, 0.1075], ["Ga", 0.5, 0.5, 0.1075], ["Ga", 0.6667, 0.8333, 0.1075], ["Ga", 0.5, 0.0, 0.1075], ["Ga", 0.6667, 0.3333, 0.1075], ["Ga", 0.8333, 0.6667, 0.1075], ["Ga", 0.8333, 0.1667, 0.1075], ["N", 0.1667, 0.6667, 0.1207], ["N", 0.3333, 1.0, 0.1207], ["N", 0.1667, 0.1667, 0.1207], ["N", 0.3333, 0.5, 0.1207], ["N", 0.5, 0.8333, 0.1207], ["N", 0.5, 0.3333, 0.1207], ["N", 0.6667, 0.6667, 0.1207], ["N", 0.8333, 1.0, 0.1207], ["N", 0.6667, 0.1667, 0.1207], ["N", 0.8333, 0.5, 0.1207], ["N", 0.0, 0.8333, 0.1207], ["N", 1.0, 0.3333, 0.1207], ["Ga", 0.1667, 0.6667, 0.1612], ["Ga", 0.3333, 1.0, 0.1612], ["Ga", 0.1667, 0.1667, 0.1612], ["Ga", 0.3333, 0.5, 0.1612], ["Ga", 0.5, 0.8333, 0.1612], ["Ga", 0.5, 0.3333, 0.1612], ["Ga", 0.6667, 0.6667, 0.1612], ["Ga", 0.8333, 1.0, 0.1612], ["Ga", 0.6667, 0.1667, 0.1612], ["Ga", 0.8333, 0.5, 0.1612], ["Ga", 0.0, 0.8333, 0.1612], ["Ga", 1.0, 0.3333, 0.1612], ["N", 0.0, 0.5, 0.1745], ["N", 0.1667, 0.8333, 0.1745], ["N", 0.0, 0.0, 0.1745], ["N", 0.1667, 0.3333, 0.1745], ["N", 0.3333, 0.6667, 0.1745], ["N", 0.3333, 0.1667, 0.1745], ["N", 0.5, 0.5, 0.1745], ["N", 0.6667, 0.8333, 0.1745], ["N", 0.5, 0.0, 0.1745], ["N", 0.6667, 0.3333, 0.1745], ["N", 0.8333, 0.6667, 0.1745], ["N", 0.8333, 0.1667, 0.1745], ["Ga", 0.0, 0.5, 0.215], ["Ga", 0.1667, 0.8333, 0.215], ["Ga", 0.0, 0.0, 0.215], ["Ga", 0.1667, 0.3333, 0.215], ["Ga", 0.3333, 0.6667, 0.215], ["Ga", 0.3333, 0.1667, 0.215], ["Ga", 0.5, 0.5, 0.215], ["Ga", 0.6667, 0.8333, 0.215], ["Ga", 0.5, 0.0, 0.215], ["Ga", 0.6667, 0.3333, 0.215], ["Ga", 0.8333, 0.6667, 0.215], ["Ga", 0.8333, 0.1667, 0.215], ["N", 0.1667, 0.6667, 0.2282], ["N", 0.3333, 1.0, 0.2282], ["N", 0.1667, 0.1667, 0.2282], ["N", 0.3333, 0.5, 0.2282], ["N", 0.5, 0.8333, 0.2282], ["N", 0.5, 0.3333, 0.2282], ["N", 0.6667, 0.6667, 0.2282], ["N", 0.8333, 1.0, 0.2282], ["N", 0.6667, 0.1667, 0.2282], ["N", 0.8333, 0.5, 0.2282], ["N", 0.0, 0.8333, 0.2282], ["N", 1.0, 0.3333, 0.2282], ["H", 0.3333, 1.0, 0.2493], ["H", 0.1667, 0.1667, 0.2493], ["H", 0.3333, 0.5, 0.2493], ["H", 0.5, 0.8333, 0.2493], ["H", 0.6667, 0.6667, 0.2493], ["H", 0.6667, 0.1667, 0.2493], ["H", 0.8333, 0.5, 0.2493], ["H", 0.0, 0.8333, 0.2493], ["H", 1.0, 0.3333, 0.2493], ["O", 0.7725, 0.1164, 0.687], ["Si", 0.3149, 0.0014, 0.8083], ["Si", 0.1206, 0.8446, 0.7347], ["O", 0.9545, 0.1581, 0.7268], ["N", 0.8915, 0.7301, 0.9604], ["O", 0.228, 0.3062, 0.7203], ["O", 0.6233, 0.3554, 0.6705], ["O", 0.4271, 0.6797, 0.8081], ["O", 0.2861, 0.5049, 0.684], ["O", 0.951, 0.2557, 0.8075], ["O", 0.4866, 0.9328, 0.7375], ["N", 0.88, 0.5594, 0.9135], ["O", 0.5033, 0.2401, 0.8721], ["O", 0.2673, 0.2386, 0.8648], ["O", 0.9441, 0.4574, 0.8687], ["N", 0.063, 0.2444, 0.6774], ["Si", 0.3599, 0.2912, 0.7995], ["N", 0.0345, 0.8512, 0.9187], ["O", 0.453, 0.9234, 0.9587], ["Si", 0.1856, 0.5589, 0.6975], ["Si", 0.2213, 0.4936, 0.9356], ["N", 0.3629, 0.1501, 0.6221], ["O", 0.9229, 0.8618, 0.8438], ["Hf", 0.2639, 0.7043, 0.8126], ["O", 0.4103, 0.3626, 0.7691], ["Si", 0.2884, 0.7941, 0.9455], ["Si", 0.6939, 0.3123, 0.646], ["O", 0.6657, 0.3582, 0.6168], ["O", 0.7176, 0.0589, 0.8403], ["O", 0.5749, 0.5648, 0.6836], ["O", 0.8917, 0.1211, 0.6326], ["Hf", 0.8564, 0.2557, 0.8402], ["O", 0.0719, 0.8923, 0.7065], ["Si", 0.5228, 0.3979, 0.6866], ["O", 0.8594, 0.2303, 0.8884], ["O", 0.9386, 0.6547, 0.8172], ["Si", 0.8282, 0.6738, 0.7482], ["Si", 0.2382, 0.3396, 0.6876], ["O", 0.3137, 0.5397, 0.9084], ["N", 0.1317, 0.8645, 0.621], ["Si", 0.9186, 0.8332, 0.6931], ["O", 0.1482, 0.1839, 0.6312], ["O", 0.1842, 0.8483, 0.9638], ["N", 0.2342, 0.326, 0.8137], ["Si", 0.3505, 0.192, 0.8856], ["N", 0.0553, 0.028, 0.964], ["Si", 0.8303, 0.9616, 0.6462], ["N", 0.286, 0.7194, 0.7118], ["Si", 0.2424, 0.3539, 0.849], ["O", 0.2627, 0.9868, 0.7461], ["O", 0.9053, 0.9032, 0.625], ["O", 0.7059, 0.0624, 0.9284], ["Si", 0.1127, 0.3566, 0.7977], ["N", 0.2601, 0.6334, 0.959], ["O", 0.4928, 0.9489, 0.6826], ["O", 0.4487, 0.0797, 0.8292], ["N", 0.3571, 0.3099, 0.6702], ["Si", 0.0194, 0.483, 0.6436], ["O", 0.5285, 0.3709, 0.7199], ["Hf", 0.7219, 0.5214, 0.8165], ["O", 0.2753, 0.7045, 0.8525], ["N", 0.2032, 0.331, 0.9528], ["Si", 0.5914, 0.913, 0.9423], ["O", 0.5199, 0.5858, 0.7367], ["Si", 0.1556, 0.8563, 0.8959], ["Si", 0.3632, 0.3172, 0.9467], ["O", 0.7553, 0.7179, 0.9072], ["O", 0.9341, 0.191, 0.9671], ["O", 0.8494, 0.655, 0.616], ["Si", 0.0189, 0.3796, 0.8857], ["O", 0.1774, 0.8886, 0.8261], ["O", 0.6668, 0.9187, 0.6485], ["Si", 0.3426, 0.8983, 0.7538], ["O", 0.6311, 0.1436, 0.6462], ["O", 0.097, 0.5676, 0.6712], ["N", 0.8896, 0.9623, 0.6797], ["N", 0.7873, 0.7306, 0.7171], ["Si", 0.9028, 0.5781, 0.8766], ["O", 0.2869, 0.1212, 0.7962], ["Si", 0.0943, 0.3095, 0.734], ["Si", 0.0395, 0.1611, 0.9496], ["Si", 0.0468, 0.2367, 0.6431], ["O", 0.512, 0.9456, 0.8793], ["N", 0.0457, 0.7421, 0.8706], ["O", 0.4045, 0.9262, 0.6164], ["Si", 0.4951, 0.6425, 0.8335], ["O", 0.3543, 0.188, 0.964], ["O", 0.77, 0.9641, 0.8842], ["Si", 0.8276, 0.0909, 0.9062], ["N", 0.9898, 0.7603, 0.7566], ["Hf", 0.7518, 0.7426, 0.8658], ["O", 0.3704, 0.2774, 0.9148], ["O", 0.1172, 0.3228, 0.7659], ["Hf", 0.3843, 0.7316, 0.8869], ["N", 0.5081, 0.3494, 0.8189], ["O", 0.7107, 0.3149, 0.8326], ["O", 0.8593, 0.3796, 0.6521], ["Si", 0.9166, 0.1175, 0.6948], ["O", 0.9777, 0.1235, 0.9184], ["N", 0.3565, 0.3935, 0.6105], ["Si", 0.3226, 0.2703, 0.6349], ["O", 0.5081, 0.7886, 0.9221], ["N", 0.0552, 0.4373, 0.9197], ["O", 0.0391, 0.5733, 0.6166], ["Si", 0.8686, 0.7048, 0.925], ["Si", 0.0499, 0.8811, 0.9525], ["O", 0.1366, 0.5127, 0.8016], ["O", 0.9277, 0.7533, 0.6652], ["Si", 0.3006, 0.9802, 0.6255], ["Si", 0.5377, 0.2416, 0.8389], ["O", 0.0858, 0.3873, 0.6312], ["Si", 0.9601, 0.7879, 0.6327], ["O", 0.0857, 0.441, 0.7203], ["N", 0.0913, 0.3415, 0.8604], ["N", 0.6996, 0.5399, 0.7662], ["Si", 0.6112, 0.6705, 0.7099], ["O", 0.3845, 0.5098, 0.8525], ["O", 0.5715, 0.7903, 0.7042], ["N", 0.3434, 0.8905, 0.7886], ["O", 0.6761, 0.8885, 0.966], ["N", 0.2515, 0.7898, 0.912], ["Si", 0.6352, 0.9413, 0.8634], ["Si", 0.9537, 0.4933, 0.9334], ["Si", 0.5395, 0.458, 0.7491], ["O", 0.2596, 0.0223, 0.8887], ["N", 0.2176, 0.7535, 0.7345], ["O", 0.9278, 0.4714, 0.9651], ["O", 0.484, 0.4638, 0.9599], ["N", 0.7624, 0.5641, 0.8604], ["Si", 0.46, 0.8438, 0.7089], ["Si", 0.639, 0.0312, 0.6662], ["O", 0.6386, 0.6426, 0.8245], ["Si", 0.0188, 0.7903, 0.8375], ["N", 0.57, 0.7666, 0.8588]]}, "definitions": "The barrier for holes is the channel's valence edge less the insulator's, and that for electrons is the insulator's conduction edge less the channel's. By our own rule, the glass's valence edge passes over one filled level for every 20 anions, which in oxides usually puts it 0.2 to 0.7 eV under the highest, and with nitrogen can put it further. Its conduction edge passes over up to as many empty levels that are spread over fewer than ten atoms.", "notes_on_the_results": {"why_null": "Most of this design's stacks have no gap, so charge can cross their interfaces and pin the line-up. The mean barriers are left null, as are those of each stack with no gap."}, "run_times": ["r²SCAN and HSE06 on the channel's crystal (4 atoms): 11 s on 16 vCPUs (Intel Xeon).", "melt, quench and vibrations of the glass with PET-MAD, 6 runs (115 atoms): 2,999 to 3,177 s each on 4 vCPUs (AMD EPYC).", "r²SCAN relaxation of the glass in the DFT code, 6 runs (115 atoms): 207 to 799 s each on 16 vCPUs (Intel Xeon).", "levels of the glass in the DFT code, once with HSE06 and twice with dielectric-dependent PBE0, 6 runs (115 atoms): 169 to 432 s each on 16 vCPUs (AMD EPYC, Intel Xeon).", "melt and quench of the insulator on the channel with PET-MAD, 10 runs (302 atoms): 1,277 to 2,141 s each on 16 vCPUs (AMD EPYC).", "r²SCAN relaxation of the stack in the DFT code, 10 runs (392 atoms): 553 to 1,207 s each on 16 vCPUs (Intel Xeon)."]}